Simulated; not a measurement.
{"formula": "LiSrCoF6", "space_group": "P2_1/c", "property": "lattice thermal conductivity", "of": {"temperature_K": 600}, "method": {"name": "the phonons' Boltzmann equation with three-phonon, four-phonon and isotope scattering but none by spins, and wave-like tunnelling between branches, on forces from r²SCAN+U", "program": "The DFT code, phono3py 4.13 and FourPhonon 1.3, with our own scripts for the force constants", "known_error": "In our tests near 300 K, some in PBEsol, crystals that were too anharmonic for this method or had imaginary modes came out at 0.3 to 4 times the measured value."}, "notes": ["The forces are those of the antiferromagnetic state that was calculated, at 0 K. Heat that the spins carry is left out, and so is their scattering of phonons. That scattering would lower the lattice's part, above all where the spins are disordered. In our test at 300 K, MnF₂, MnO and MnTe, and NiO and Fe₂O₃ with a U, came out at 0.7 to 1.4 times their measured conductivities, but Cr₂O₃ at 3.4 times.", "An element's sites are numbered in the order in which the structure lists them.", "Wavevectors q are in the reciprocal axes of the conventional cell.", "The remaining notes are on the crystal's structure and ground state.", "In our tests on five chlorides and bromides, the gap in r²SCAN with a U was up to 1.5 eV too narrow. We have tested no fluoride, whose gap may be several eV too narrow.", "r²SCAN+U can choose the wrong magnetic order, or give one to a crystal that really has none."], "caution": "Some of these results are doubtful; see the notes after them.", "values": {"conductivity_W_per_m_K": null}, "structure": {"cell": {"a": 5.317, "b": 8.605, "c": 10.236, "beta": 93.13}, "sites": [["Li", "4e", 0.2085, 0.0793, 0.2525], ["Sr", "4e", 0.2514, 0.7, 0.501], ["Co", "4e", 0.2934, 0.0825, 0.7415], ["F", "4e", 0.0228, 0.0443, 0.863], ["F", "4e", 0.1127, 0.2334, 0.6364], ["F", "4e", 0.1376, 0.5833, 0.1529], ["F", "4e", 0.3842, 0.2439, 0.3476], ["F", "4e", 0.4081, 0.5965, 0.8547], ["F", "4e", 0.5137, 0.5358, 0.3646]], "relaxed_in": "r²SCAN+U (U = 2.3 eV on Co)", "starting_structure": "a measured one from the Crystallography Open Database"}, "ground_state": {"method": "r²SCAN+U", "program": "dft", "energy_above_hull_meV_per_atom": 0, "magnetic_order": "antiferromagnetic", "kind_of_order_is_decided_in_this_method": false}, "notes_on_the_results": {"notes": ["Those differ slightly, which adds to the error of any difference between the runs, and can by itself fail a check.", "The conductivity isn't settled, since in displacements as large as thermal motion's at 600 K the cubic forces are 32.6% of the harmonic ones, and we trust force constants of the lattice at rest only up to 30%. The fitted force constants give no imaginary phonon.", "Its phonons' widths are on average 17.0% of their frequencies, counting none as over 100%, where we trust this perturbation theory only up to 8%. The solution itself came to 1.05 W/(m K), as a mean over directions. That and the figures below may be far off, and count as no values. In our tests, crystals that were too anharmonic mostly came out at 0.4 to 0.9 times their measured conductivities, but CuI at 4 times. The force constants were fitted to the forces in 36 randomly displaced supercells, with Born charges found by perturbation theory with PBEsol+U, on the crystal as relaxed in that, with a U of 3.32 eV on Co.", "By direction, the solution came to 1.17 W/(m K) along a, 1.07 along b and 0.92 along c.", "The heat capacity is 3.05 MJ/(m³ K). In displacements as large as classical thermal motion's, the cubic forces are 33% of the harmonic ones. The strongest bonds set that figure, which says little of a loosely held atom. Over all the modes, most of which carry little heat, the phonons' widths are on average 17.0% of their frequencies. Four-phonon collisions make 19% of the scattering of those that carry the heat.", "Half of the heat is carried by phonons below 45 cm⁻¹, and nine tenths below 135, in a spectrum that reaches 598. Half is carried by free paths of over 5.6 nm, in modes that hold 0.39% of the heat capacity. Half is carried by phonons that are faster than 2.7 km/s, and half by those that live longer than 1.6 ps. These medians follow whichever modes still carry the heat, so more scattering can raise them.", "By frequency, in steps of 50 cm⁻¹ from zero, the shares of the heat are 62, 24, 5, 1, 1, 1, 1 and 1%, with 4% above 400. By branch, counted from the lowest at each wavevector, the first 6 carry 25, 31, 18, 4, 2 and 1%, and the other 102 together 18%.", "These are the 8 modes with the largest shares of the heat on this mesh of 175 wavevectors, each with its number of equivalent wavevectors, its frequency, speed and lifetime, and their joint share: branch 3 at q = (1/7, 0, 0), ×2, 46 cm⁻¹, 5.1 km/s, 2.5 ps, 3.8%; branch 3 at q = (0, 0, 1/5), ×2, 29 cm⁻¹, 4.4 km/s, 4.7 ps, 3.4%; branch 2 at q = (0, 1/5, 0), ×2, 24 cm⁻¹, 3.1 km/s, 7.3 ps, 3.4%; branch 1 at q = (0, 1/5, 1/5), ×4, 23 cm⁻¹, 2.4 km/s, 7.0 ps, 3.3%; branch 1 at q = (1/7, 0, −1/5), ×2, 29 cm⁻¹, 3.4 km/s, 6.1 ps, 3.2%; branch 2 at q = (0, 1/5, 1/5), ×4, 29 cm⁻¹, 3.5 km/s, 3.1 ps, 2.9%; branch 2 at q = (1/7, 1/5, 0), ×4, 39 cm⁻¹, 3.2 km/s, 3.0 ps, 2.8%; branch 1 at q = (1/7, 0, 0), ×2, 23 cm⁻¹, 2.7 km/s, 6.2 ps, 2.7%. The modes nearest Γ also stand for the longer waves that the mesh misses, so their shares, and those of the lowest frequencies, depend on the mesh. The four-phonon rates are sampled at random, so the lifetime and share of a mode that is scattered mostly that way can be far off.", "It would be 9% higher without four-phonon scattering, the same with one isotope of each element, and the same by relaxation times, which treat every collision as resisting the flow. Tunnelling between modes gives 64% of it, or 0.67 W/(m K), which is left out of the shares of the heat above. Our own correction for the longest sound waves, which phono3py's mesh samples poorly, gives 7% of the conductivity. In grains of 100 nm, whose walls scatter every phonon, it is 1.02 W/(m K), or 97% as much. That includes 0.67 W/(m K) of tunnelling, which was calculated again with the walls' scattering added to the modes' widths. Of the heat in those grains, tunnelling aside, half is carried below 46 cm⁻¹ and nine tenths below 148, and the lowest three branches carry 72%. With tunnelling, the conductivity within such a grain is 1.13 W/(m K) along a, 1.04 along b and 0.89 along c. Tunnelling isn't calculated again for the mean values without four-phonon scattering and with one isotope of each element, but is held at 0.67 W/(m K).", "By the fitted force constants, the lowest optical mode at Γ is 67 cm⁻¹, with 55% of its kinetic energy on F (14% on F1 and 13% on F3), 26% on Co and 17% on Sr; and the lowest mode of the waves that double the cell, at q = (0, 1/2, 0), is 43 cm⁻¹, with 47% of its kinetic energy on F, 28% on Sr and 22% on Co. A mode can be low because its atoms are heavy, so these shares needn't show which atom is held most loosely.", "At 600 K its phonons are strongly damped. Heat then also shifts their frequencies, which is left out, and can change the value by a third or more.", "A separate calculation of its harmonic spectrum, by frozen waves, found no imaginary mode at its own wavevectors.", "The remaining notes are on the crystal's structure and ground state.", "The magnetic order is undecided, since the lowest states are too close to rank with confidence."]}, "run_times": {"this_property": ["Drawing of randomly displaced supercells: 8 s on 4 vCPUs (AMD EPYC).", "r²SCAN+U single point, 39 runs (spin-polarised): from 4.1 min (216 atoms, 2 k-points) to 29 min (360 atoms, 2 k-points) on 16 vCPUs, summing to 7.5 h.", "r²SCAN+U single point, with its SCF unconverged (288 atoms, 2 k-points, spin-polarised): 74 min on 32 vCPUs (Intel Xeon).", "r²SCAN+U single point (288 atoms, 2 k-points, spin-polarised): 3.6 h on 32 vCPUs (Intel Xeon).", "PBEsol+U single point, 3 runs (72 atoms, spin-polarised): from 26 s (12 k-points) to 36 s (48 k-points) on 16 vCPUs, summing to 92 s.", "PBEsol+U search for the lowest filling of the orbitals (72 atoms, 4 k-points, spin-polarised, light settings): 6.7 min on 16 vCPUs (Intel Xeon).", "PBEsol+U relaxation (72 atoms, 12 k-points, spin-polarised, 6 steps): 80 s on 16 vCPUs (Intel Xeon).", "PBEsol+U single point with band energies, 2 runs (72 atoms, 48 k-points, spin-polarised): 2.1 min (bands at 27 k-points) and 3.2 min (bands at 57 k-points) on 16 vCPUs (Intel Xeon).", "PBEsol+U DFPT permittivity and Born charges with their ground state (72 atoms, 16 k-points, 16-point k-mesh for the field's response in a reduced basis, spin-polarised): 35 min on 32 vCPUs (Intel Xeon).", "phono3py and FourPhonon, phonon Boltzmann transport with three-phonon scattering and randomly sampled four-phonon processes, after a fit of force constants to given forces (36 atoms, 175 three-phonon q-points): 11 min on 16 vCPUs (Intel Xeon).", "Together these used 301 vCPU-hours."]}}